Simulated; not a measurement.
{"material": "amorphous SiO₂/largely crystalline HfO₂ with an oxide layer of 75% Ta and 25% Dy", "family": "dipole layers between amorphous silica and largely crystalline hafnia", "design": {"dopant": "Dy", "codopant": "Ta", "share": 75}, "added_cations_1e14_per_cm2": {"Dy": 1.81, "Ta": 5.44}, "method": "Learned potentials made this structure. NEP89 quenched the two films, and PET-MAD relaxed them, and then, with every mass set to 25 u, melted the middle of the stack at 5000 K, held it at 3200 K for 4.5 ps, cooled it to 1400 K in 9 ps and then to 100 K, and relaxed it. r²SCAN in our DFT code at 500 eV (PAW, Γ point, dipole correction) then relaxed it for up to 12 steps, towards 0.12 eV/Å. Atoms tagged 0 stayed where the potentials put them, and those tagged 2 moved as one body. The undoped stacks' and crystalline oxides' values were calculated beforehand in our DFT code, with the same PAW files. A threshold shift is the vacuum step of a blank, which is the same stack with a layer of HfO₂, less this stack's. The learned potential is poor for open 4f shells, so it melted Y in place of Dy, and only the DFT relaxation tells the two apart. There Dy is trivalent, with its 4f electrons held in the core, so their levels are left out of the gap.", "check_against_measurements": "This method missed its check: for six elements, differences between mean shifts were 0.32 V off, where 0.25 was allowed and predicting no change gives 0.44. That supports a large change's direction, and not its size. The other quantities are unchecked. Measured with Dy alone, in other stacks: about −0.25 V from a 1 nm cap, of which an unknown share reached the interface (Van Elshocht et al., Journal of Vacuum Science and Technology B 27, 209, 2009).", "limits": "There is no silicon channel, gate metal or fixed charge, and the layer was put at the interface by hand. The potentials have no explicit long-range electrostatics. PET-MAD's energies favour large dipoles more than r²SCAN's do, so it probably exaggerates differences between layers. The slab's free faces can set its gap. The melt's height is fixed by an assumed volume for each oxide, which the added thickness mostly repeats.", "note": "This is one small glass. Its step scatters from glass to glass by 0.6 to 1.2 V, depending on the layer, so only the mean of many is a prediction. A state's shares are as our DFT code divides it among the atoms, and another division would give other shares.", "caution": "Some of these results are doubtful; see the notes after them.", "zero_of_the_shifts": "The blank only adds HfO₂ to HfO₂, which should shift nothing, yet its vacuum step lies 0.26 ± 0.05 V from that of the stack with no layer, for an unknown cause. So the zero of these shifts is unsure by about that much, and those from the blank were mostly more negative than the measured ones. This layer's mean shift is negative from the blank and positive from the stack with no layer, so the calculation doesn't show which way it moves a threshold.", "threshold_shift_of_all_cells_V": {"mean": -0.129, "standard_error": 0.079, "cells": 127, "mean_from_the_stack_with_no_layer": 0.136}, "r2SCAN": {"vacuum_step_hafnia_less_silica_eV": -1.711, "slab_gap_eV": 4.045, "highest_filled_state_shares": {"O": 0.95, "Si": 0.0, "Hf": 0.04, "Ta": 0.0, "Dy": 0.0}, "lowest_empty_state_shares": {"O": 0.38, "Si": 0.0, "Hf": 0.12, "Ta": 0.49, "Dy": 0.01}, "threshold_shift_V": 0.066, "largest_force_left_eV_per_angstrom": 0.091, "dopants": {"Dy": {"effective_coordination_number": 4.36, "oxygen_bond_angstrom": 2.185, "share_of_its_oxygens_on_Si": 0.22, "share_of_its_oxygens_on_Hf": 0.44}, "Ta": {"effective_coordination_number": 5.02, "oxygen_bond_angstrom": 1.938, "share_of_its_oxygens_on_Si": 0.14, "share_of_its_oxygens_on_Hf": 0.61}}, "Si_O_Si_bridges": 45, "oxygens_on_one_Si": 6, "O_O_bonds": 0}, "structure_from_the_learned_potentials": {"cell_angstrom": [10.5, 10.5, 30.0], "elements": "O O O O O O Si Si Si O O O Si O Si Si Si Si O O O O O Si O O O Si O O Si O O O Si O O O Si O O Si O O O O O Si Si O Si O O O O O Si O O Si O Si O Si Si Si O O Si O O O O Hf Hf O Hf Hf O O Hf O O O Hf O O O O O O O Hf O Hf O O O O O Hf Hf O O O Hf Hf Hf O Hf O Hf O O O Hf O Hf O O O O O Hf O O O O O Hf O O Hf O Hf O O O Hf O O Hf Hf O O O O O O Ta O O O O O O Ta Ta O Dy O Dy O Ta O O Ta O O Ta", "tags": "11001100000011010001100001110101101101101100000100001011100001010101011112222112122221212122212121222122211211112112121221211112221211111111221211111111111111111111111111", "positions_angstrom": [[3.164, 3.572, 12.91], [3.747, 5.149, 10.985], [2.245, 6.961, 6.192], [9.739, 0.756, 5.406], [9.506, 10.415, 11.941], [7.706, 10.294, 9.862], [4.377, 3.445, 6.974], [8.325, 4.834, 6.754], [2.793, 5.748, 7.121], [3.972, 4.904, 6.342], [1.731, 2.239, 9.044], [9.006, 8.667, 5.734], [4.824, 10.438, 12.359], [4.212, 9.007, 12.825], [6.05, 4.673, 8.982], [8.667, 0.742, 10.798], [5.438, 9.182, 6.81], [8.047, 7.608, 6.531], [8.058, 1.578, 7.177], [1.424, 1.916, 11.686], [3.453, 7.694, 10.718], [2.16, 9.079, 7.943], [0.265, 2.458, 6.982], [9.608, 6.411, 8.765], [4.755, 3.789, 8.534], [7.02, 3.806, 9.912], [2.364, 7.095, 13.11], [0.18, 9.322, 11.665], [3.973, 8.956, 6.135], [8.37, 4.262, 12.033], [6.451, 1.424, 7.054], [9.838, 1.514, 9.978], [4.832, 5.562, 13.489], [10.213, 9.863, 7.613], [9.722, 4.895, 11.358], [0.138, 3.878, 10.496], [1.187, 9.284, 5.536], [5.597, 6.114, 9.596], [2.522, 2.077, 12.899], [9.506, 5.06, 7.867], [9.34, 6.087, 10.317], [4.364, 4.512, 12.377], [5.422, 9.258, 8.453], [1.712, 4.614, 7.593], [3.032, 2.526, 6.86], [6.487, 8.022, 6.404], [5.645, 2.652, 6.342], [4.002, 6.374, 9.929], [9.346, 2.083, 6.316], [3.34, 6.514, 8.433], [2.411, 8.58, 6.407], [6.914, 4.845, 7.601], [3.772, 1.109, 12.515], [8.411, 7.38, 8.14], [0.345, 9.356, 10.063], [10.161, 8.006, 12.461], [0.69, 2.367, 10.318], [0.404, 7.352, 8.536], [8.251, 6.157, 5.817], [1.647, 2.975, 7.615], [6.047, 0.08, 6.251], [2.948, 8.281, 12.148], [5.942, 1.275, 8.587], [7.162, 3.342, 11.443], [10.173, 9.781, 5.992], [6.111, 10.389, 9.442], [8.738, 3.546, 5.833], [5.311, 10.372, 10.836], [0.667, 8.96, 8.557], [7.654, 1.799, 11.524], [1.764, 9.411, 12.098], [1.976, 1.764, 14.364], [7.627, 9.186, 18.756], [2.025, 4.395, 23.062], [9.022, 4.389, 23.068], [0.273, 0.253, 22.77], [0.278, 6.978, 24.163], [7.267, 8.114, 20.437], [5.591, 9.306, 20.937], [7.276, 5.504, 22.783], [9.072, 0.146, 19.262], [7.276, 0.255, 22.777], [5.527, 5.834, 24.594], [0.257, 2.975, 22.579], [3.774, 1.725, 24.163], [7.252, 6.666, 18.79], [2.023, 0.585, 24.58], [9.526, 9.016, 16.95], [5.522, 3.023, 24.547], [2.694, 7.946, 16.331], [2.033, 8.278, 24.526], [3.792, 8.227, 22.575], [0.269, 1.726, 24.162], [0.335, 9.461, 19.056], [3.783, 6.98, 24.162], [2.109, 9.407, 20.921], [9.029, 8.276, 24.54], [7.034, 4.119, 19.033], [2.029, 5.838, 24.586], [2.017, 3.025, 24.529], [5.528, 9.64, 23.058], [0.376, 8.001, 20.468], [9.025, 0.58, 24.588], [3.778, 0.255, 22.768], [5.533, 8.276, 24.538], [7.124, 2.646, 20.454], [8.065, 7.702, 17.106], [5.528, 4.389, 23.071], [3.664, 9.336, 18.814], [2.131, 5.514, 19.315], [3.782, 6.809, 18.934], [5.474, 5.464, 19.196], [5.52, 0.58, 24.586], [8.893, 1.576, 20.687], [7.668, 1.525, 18.431], [7.272, 1.726, 24.17], [1.069, 7.196, 18.366], [9.024, 9.639, 23.061], [3.784, 4.254, 19.004], [9.031, 5.833, 24.592], [3.782, 2.976, 22.582], [9.341, 6.043, 17.318], [3.78, 5.502, 22.778], [2.052, 0.254, 19.292], [9.206, 3.572, 17.928], [5.281, 6.255, 17.063], [0.358, 5.561, 15.091], [9.016, 3.023, 24.546], [7.27, 2.973, 22.585], [2.026, 9.644, 23.055], [9.022, 9.398, 20.929], [0.274, 5.501, 22.777], [3.9, 8.182, 20.525], [2.031, 6.832, 20.798], [0.237, 2.869, 20.465], [8.94, 4.07, 20.912], [5.581, 6.838, 20.649], [9.47, 3.081, 15.59], [4.286, 8.029, 17.314], [5.402, 4.139, 20.932], [0.272, 8.226, 22.577], [7.28, 6.98, 24.169], [8.798, 5.246, 19.204], [7.282, 8.224, 22.58], [2.112, 4.104, 20.901], [6.689, 3.661, 16.186], [0.322, 4.653, 19.288], [2.13, 1.652, 20.829], [5.339, 1.702, 20.432], [6.01, 0.16, 15.348], [7.542, 7.072, 15.38], [0.086, 5.438, 12.579], [0.296, 1.451, 19.004], [5.788, 9.075, 16.332], [0.524, 8.166, 15.142], [1.717, 10.385, 17.116], [3.753, 2.74, 20.349], [0.928, 8.63, 16.981], [1.568, 3.818, 16.955], [6.101, 5.551, 15.18], [6.02, 0.103, 13.47], [2.564, 1.846, 16.391], [5.722, 3.565, 12.138], [7.984, 2.561, 16.802], [9.194, 6.889, 20.386], [3.27, 1.776, 18.649], [10.404, 4.457, 16.516], [4.659, 1.233, 15.845], [7.644, 0.918, 15.779], [0.605, 6.902, 13.713]]}, "structure_after_r2SCAN": {"cell_angstrom": [10.5, 10.5, 30.0], "elements": "O O O O O O Si Si Si O O O Si O Si Si Si Si O O O O O Si O O O Si O O Si O O O Si O O O Si O O Si O O O O O Si Si O Si O O O O O Si O O Si O Si O Si Si Si O O Si O O O O Hf Hf O Hf Hf O O Hf O O O Hf O O O O O O O Hf O Hf O O O O O Hf Hf O O O Hf Hf Hf O Hf O Hf O O O Hf O Hf O O O O O Hf O O O O O Hf O O Hf O Hf O O O Hf O O Hf Hf O O O O O O Ta O O O O O O Ta Ta O Dy O Dy O Ta O O Ta O O Ta", "tags": "11001100000011010001100001110101101101101100000100001011100001010101011112222112122221212122212121222122211211112112121221211112221211111111221211111111111111111111111111", "positions_angstrom": [[3.148, 3.579, 12.848], [3.733, 5.155, 10.936], [2.245, 6.961, 6.192], [9.739, 0.756, 5.406], [9.521, 10.43, 11.933], [7.707, 10.29, 9.862], [4.377, 3.445, 6.974], [8.325, 4.834, 6.754], [2.793, 5.748, 7.121], [3.972, 4.904, 6.342], [1.731, 2.239, 9.044], [9.006, 8.667, 5.734], [4.871, 10.458, 12.367], [4.236, 9.035, 12.834], [6.05, 4.673, 8.982], [8.666, 0.744, 10.793], [5.438, 9.182, 6.81], [8.047, 7.608, 6.531], [8.058, 1.578, 7.177], [1.441, 1.876, 11.645], [3.524, 7.737, 10.69], [2.16, 9.079, 7.943], [0.265, 2.458, 6.982], [9.608, 6.411, 8.765], [4.755, 3.789, 8.534], [7.02, 3.801, 9.904], [2.401, 7.09, 13.009], [0.209, 9.351, 11.648], [3.973, 8.956, 6.135], [8.352, 4.268, 12.034], [6.451, 1.424, 7.054], [9.827, 1.515, 9.959], [4.807, 5.604, 13.409], [10.213, 9.863, 7.613], [9.709, 4.884, 11.353], [0.133, 3.863, 10.509], [1.187, 9.284, 5.536], [5.616, 6.117, 9.595], [2.534, 2.075, 12.847], [9.506, 5.06, 7.867], [9.332, 6.074, 10.311], [4.346, 4.525, 12.327], [5.422, 9.258, 8.453], [1.712, 4.614, 7.593], [3.032, 2.526, 6.86], [6.487, 8.022, 6.404], [5.645, 2.652, 6.342], [4.024, 6.394, 9.911], [9.346, 2.083, 6.316], [3.34, 6.514, 8.433], [2.411, 8.58, 6.407], [6.914, 4.845, 7.601], [3.818, 1.131, 12.529], [8.411, 7.38, 8.14], [0.372, 9.395, 10.051], [10.196, 8.007, 12.384], [0.683, 2.356, 10.303], [0.404, 7.352, 8.536], [8.251, 6.157, 5.817], [1.647, 2.975, 7.615], [6.047, 0.08, 6.251], [2.989, 8.318, 12.109], [5.942, 1.275, 8.587], [7.156, 3.342, 11.433], [10.173, 9.781, 5.992], [6.113, 10.389, 9.438], [8.738, 3.546, 5.833], [5.314, 10.386, 10.831], [0.667, 8.96, 8.557], [7.653, 1.804, 11.516], [1.798, 9.443, 12.076], [1.947, 1.773, 14.295], [7.698, 9.17, 18.645], [2.128, 4.363, 22.907], [9.125, 4.357, 22.913], [0.376, 0.221, 22.615], [0.381, 6.946, 24.008], [7.355, 8.086, 20.299], [5.679, 9.27, 20.788], [7.379, 5.472, 22.628], [9.146, 0.115, 19.146], [7.379, 0.223, 22.622], [5.63, 5.802, 24.439], [0.36, 2.943, 22.424], [3.877, 1.693, 24.008], [7.364, 6.616, 18.713], [2.126, 0.553, 24.425], [9.553, 8.859, 16.826], [5.625, 2.991, 24.392], [2.8, 7.965, 16.21], [2.136, 8.246, 24.371], [3.895, 8.195, 22.42], [0.372, 1.694, 24.007], [0.412, 9.399, 18.905], [3.886, 6.948, 24.008], [2.192, 9.375, 20.771], [9.132, 8.244, 24.385], [7.124, 4.012, 18.705], [2.132, 5.806, 24.431], [2.12, 2.993, 24.374], [5.631, 9.608, 22.904], [0.485, 7.951, 20.325], [9.128, 0.548, 24.433], [3.88, 0.223, 22.613], [5.636, 8.244, 24.383], [7.207, 2.609, 20.305], [8.002, 7.658, 16.924], [5.631, 4.357, 22.916], [3.759, 9.316, 18.669], [2.234, 5.473, 19.136], [3.894, 6.774, 18.713], [5.572, 5.448, 18.999], [5.622, 0.548, 24.431], [9.03, 1.554, 20.58], [7.666, 1.5, 18.456], [7.375, 1.694, 24.015], [1.149, 7.128, 18.196], [9.127, 9.607, 22.906], [3.895, 4.215, 18.826], [9.134, 5.801, 24.437], [3.885, 2.944, 22.427], [9.356, 5.97, 17.198], [3.883, 5.47, 22.623], [2.129, 0.213, 19.166], [9.374, 3.481, 17.922], [5.545, 6.376, 16.896], [0.54, 5.608, 15.062], [9.118, 2.991, 24.391], [7.373, 2.941, 22.43], [2.129, 9.612, 22.9], [9.118, 9.377, 20.787], [0.377, 5.469, 22.622], [3.997, 8.136, 20.365], [2.162, 6.806, 20.618], [0.292, 2.816, 20.307], [8.96, 4.032, 20.763], [5.642, 6.808, 20.473], [9.159, 3.344, 15.508], [4.398, 8.069, 17.163], [5.596, 4.141, 20.733], [0.375, 8.194, 22.422], [7.383, 6.948, 24.014], [8.912, 5.23, 19.099], [7.385, 8.192, 22.425], [2.269, 4.083, 20.743], [6.459, 3.689, 16.163], [0.415, 4.68, 19.268], [2.199, 1.628, 20.687], [5.411, 1.688, 20.358], [6.118, 0.178, 15.323], [7.752, 6.954, 15.161], [0.072, 5.423, 12.577], [0.388, 1.388, 18.87], [6.062, 9.018, 16.243], [0.62, 8.245, 14.996], [1.746, 10.36, 16.996], [3.827, 2.711, 20.194], [0.98, 8.589, 16.855], [1.53, 3.73, 16.86], [6.217, 5.515, 14.985], [6.101, 0.121, 13.442], [2.572, 1.81, 16.3], [5.715, 3.575, 12.129], [7.834, 2.76, 16.928], [9.303, 6.863, 20.282], [3.366, 1.727, 18.528], [10.391, 4.466, 16.378], [4.631, 1.041, 15.814], [7.616, 1.113, 15.861], [0.654, 6.913, 13.632]]}, "notes_on_the_results": {"known_limit": "Where our DFT code holds a lanthanide's 4f shell in the core, it uses pslibrary's PAW files with an added f projector. That projector was set by agreement with VASP, so a repeat in VASP isn't wholly independent. "}, "run_times": ["melt and quench of 2 cells with the learned potential PET-MAD, 64 runs (170 atoms): 2,599 to 6,915 s each on 4 vCPUs (AMD EPYC, Intel Xeon).", "r²SCAN relaxation in our DFT code, 128 runs (170 atoms): 125 to 1,267 s each on 16 vCPUs (AMD EPYC, Intel Xeon).", "HSE06 single point in our DFT code, 4 runs (170 atoms): 543 to 1,200 s each on 16 vCPUs (AMD EPYC, Intel Xeon)."]}